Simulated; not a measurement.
{"material": "SrGe on ZnO(0001)", "family": "contacts to zinc oxide and gallium oxide", "design": {"semiconductor": "ZnO", "face": "(0001)", "contact": "SrGe"}, "name": "SrGe on ZnO(0001)", "semiconductor": "ZnO", "semiconductor_face": "(0001)", "contact": "SrGe", "contact_structure": "relaxed from COD 2311053", "contact_space_group": "Cmcm", "spin": "none, so any magnetic order is left out", "terminating_element": null, "segregated_element": null, "method": "Periodic cells of alternating semiconductor and contact, each with two interfaces and its own orientation of the contact, which takes the strain. The learned potential PET-MAD chose each cell's endings and arrangement. Our DFT code then relaxed all but the semiconductor's middle in r²SCAN (with that build's own PAW datasets, at 540 eV). That build's own runs of the bulk crystals set its energies and levels against tables of the crystals' lattices, energies of formation and HSE06 band edges. Those tables and the comparison with measurements were made beforehand, with older builds of our DFT code. The potential searched the cell twice, on slabs with 6 and with 12 Å of the contact, and the first structure was kept unless the second was over 0.02 J/m² lower by that potential. A barrier joins r²SCAN's Fermi level to the bulk's HSE06 band edges through the electrostatic potential in that middle, with spin–orbit coupling in the valence edge. It is the named face's, and the interface energy is the mean of that face's and the opposite one's. The interface energy is against the bulk semiconductor and the strained contact, whose strain energy is the learned potential's, at the chemical potentials given, which are in the middle of any range that is left free, and against the pure element for any added atoms. That with no reservoir has each cell at the potentials that favour it least, of those that the two crystals allow. A relaxation has settled once its forces are under 0.12 eV/Å and the next step promises under 0.03 eV, or once they are under 0.35 eV/Å and two steps have gained under 0.03 eV.", "check_against_measurements": {"summary": "This method failed its comparison with measurements on such contacts. Against published electron barriers of 28 contacts on ZnO and β-Ga₂O₃, it was 0.57 eV off (root mean square), and 0.28 eV too low on average. The difference between two contacts was 0.75 eV off, which is worse than the 0.25 eV of predicting none, as it makes barriers vary with the metal far more than measured ones do. Compounds and interface energies are unchecked. That comparison came before the search was made to favour stoichiometric faces, and a rerun of most of its cases was still worse than predicting none. The calculated gaps of ZnO and β-Ga₂O₃ are only 2.50 and 4.19 eV, against a measured 3.35 (as quoted in Allen's thesis, University of Canterbury, 2008) and 4.88 (as quoted by Mock et al., Physical Review B 96, 245205, 2017), so hole barriers are probably too low. So these values are this method's, and aren't known to be a real contact's.", "properties": {}}, "notes": ["on this polar face the barrier is rough, as the potential's slope in the semiconductor's middle is followed in a straight line to the face", "every interface is clean and at 0 K; the search lets the outer 3 to 4 Å of each crystal mix, which for a reactive metal can take up most or all of the contact, as that may be only 11 Å thick", "the search is short and can miss the lowest arrangement, and the barriers have no image lowering or band bending", "the k-mesh is shifted to leave out the zone's centre, so states at a band's very edge aren't sampled; a negative barrier means that the Fermi level lies in the band, and its size is rough", "VASP supplied the band edges' small steps from the k-mesh to the true extrema, and the spin–orbit shift", "in choosing the cells, any more or less O than a stoichiometric face has was priced at whichever end of the semiconductor's range of chemical potentials favours it least", "the search could add or remove outer atoms, so the element that meets the contact needn't be the one that usually ends this face"], "caution": "Some of these results are doubtful; see the notes after them.", "electron_barrier_eV": null, "hole_barrier_eV": null, "hse06_band_gap_eV": 2.5, "interface_energy_J_per_m2": -1.05, "interface_energy_with_no_reservoir_J_per_m2": 0.35, "values_are": "means over the cells", "cells_without_a_result": 0, "barrier_standard_error_eV": null, "barrier_standard_error_is": null, "chemical_potentials_against_the_elements_eV": {"Zn": -1.64, "O": -1.64, "Sr": -0.73, "Ge": -0.73}, "cells": [{"contact_face": "(111)", "contact_strains_percent": [1.9, -5.6], "area_angstrom2": 72.7, "formula": "Ge18O70Sr22Zn64", "electron_barrier_eV": null, "hole_barrier_eV": null, "interface_energy_J_per_m2": -1.05, "rough_electron_barrier_at_the_opposite_face_eV": null, "depth_of_the_deepest_atom_whose_bonding_differs_from_the_bulks_angstrom": 5.7, "k_mesh": [4, 2, 1], "largest_force_eV_per_angstrom": 0.083, "relaxation_settled": true, "thickest_mixed_layer_angstrom": 1.9, "contact_atoms": 40, "contact_atoms_over_3.6_angstrom_from_the_semiconductors": 24, "structure_from_the_learned_potential": {"lattice_angstrom": [[-6.478, -0.0, 0.0], [3.239, -11.219, 0.0], [2.928, -2.167, 37.726]], "species": ["Sr", "Sr", "Ge", "Ge", "Ge", "Ge", "O", "Sr", "Sr", "Sr", "Sr", "Sr", "O", "O", "O", "O", "O", "O", "O", "O", "Zn", "Zn", "Zn", "Zn", "Zn", "Zn", "Zn", "Zn", "O", "O", "O", "O", "O", "O", "O", "O", "Zn", "Zn", "Zn", "Zn", "Zn", "Zn", "Zn", "Zn", "O", "O", "O", "O", "O", "O", "O", "O", "Zn", "Zn", "Zn", "Zn", "Zn", "Zn", "Zn", "Zn", "O", "O", "O", "O", "O", "O", "O", "O", "Zn", "Zn", "Zn", "Zn", "Zn", "Zn", "Zn", "Zn", "O", "O", "O", "O", "O", "O", "O", "O", "Zn", "Zn", "Zn", "Zn", "Zn", "Zn", "Zn", "Zn", "O", "O", "O", "O", "O", "O", "O", "O", "Zn", "Zn", "Zn", "Zn", "Zn", "Zn", "Zn", "Zn", "O", "O", "O", "O", "O", "O", "O", "O", "Zn", "Zn", "Zn", "Zn", "Zn", "Zn", "Zn", "Zn", "Zn", "Zn", "Zn", "Zn", "O", "O", "O", "O", "Zn", "O", "O", "O", "O", "Zn", "Zn", "Zn", "Sr", "Sr", "O", "O", "O", "O", "Sr", "O", "Ge", "Ge", "Sr", "Sr", "Ge", "Ge", "Ge", "Ge", "Sr", "Sr", "Sr", "Sr", "Ge", "Ge", "Ge", "Ge", "Sr", "Sr", "Sr", "Sr", "Ge", "Ge", "Ge", "Ge", "Sr", "Sr"], "cartesian_positions_angstrom": [[-5.424, -2.719, -16.246], [-3.918, -8.057, -15.893], [-2.299, -3.294, -15.904], [-0.891, -9.197, -15.543], [-2.783, -11.07, -14.855], [-0.739, -4.498, -14.343], [-4.35, -7.223, -13.742], [-3.681, -5.011, -13.228], [-3.285, -0.28, -13.262], [-0.022, -7.177, -12.732], [-3.266, -8.971, -12.605], [-0.093, -2.075, -12.481], [-3.255, 0.002, -10.914], [-3.236, -5.569, -10.863], [3.224, -11.187, -10.912], [-4.894, -2.798, -10.933], [-1.634, -8.412, -10.892], [1.647, -8.468, -10.798], [0.047, -5.717, -10.792], [-1.58, -2.749, -10.77], [-3.23, -3.683, -10.199], [-0.016, -9.356, -10.165], [-4.852, -0.926, -10.152], [-1.668, -6.51, -10.133], [1.708, -6.564, -10.106], [0.003, -3.878, -10.124], [-1.652, -0.877, -10.093], [-3.231, -9.43, -9.908], [-3.242, -3.727, -8.22], [-0.009, -9.351, -8.2], [-4.861, -0.931, -8.204], [-1.623, -6.542, -8.175], [-1.626, -0.911, -8.154], [0.006, -3.751, -8.176], [1.639, -6.555, -8.149], [-3.23, -9.36, -8.028], [-1.622, -2.812, -7.543], [-4.853, -2.812, -7.532], [0.008, -5.622, -7.516], [-3.233, -5.582, -7.517], [-0.016, -11.21, -7.504], [1.586, -8.408, -7.482], [-1.587, -8.387, -7.48], [0.007, -0.048, -7.458], [-1.614, -8.407, -5.528], [-3.237, -5.601, -5.552], [-4.858, -2.804, -5.566], [1.613, -8.413, -5.529], [0.001, -5.606, -5.552], [-1.62, -2.805, -5.571], [-0.005, -11.219, -5.55], [0.0, -0.009, -5.514], [-3.239, -9.347, -4.899], [1.622, -6.536, -4.899], [-0.002, -3.736, -4.906], [-0.002, -9.354, -4.888], [-1.619, -6.533, -4.896], [-3.238, -3.735, -4.902], [-4.853, -0.947, -4.891], [-1.63, -0.946, -4.897], [-3.239, -9.35, -2.929], [1.619, -6.545, -2.929], [0.0, -3.74, -2.929], [0.0, -9.35, -2.929], [-1.619, -6.545, -2.929], [-3.239, -3.74, -2.929], [-4.858, -0.935, -2.929], [-1.619, -0.935, -2.929], [-1.619, -8.415, -2.296], [-3.239, -5.61, -2.296], [-4.858, -2.805, -2.296], [1.619, -8.415, -2.296], [0.0, -5.61, -2.296], [-1.619, -2.805, -2.296], [0.0, -11.219, -2.296], [0.0, 0.0, -2.296], [-1.619, -8.415, -0.316], [-3.239, -5.61, -0.316], [-4.858, -2.805, -0.316], [1.619, -8.415, -0.316], [0.0, -5.61, -0.316], [-1.619, -2.805, -0.316], [0.0, -11.219, -0.316], [0.0, 0.0, -0.316], [-3.239, -9.35, 0.316], [1.619, -6.545, 0.316], [0.0, -3.74, 0.316], [0.0, -9.35, 0.316], [-1.619, -6.545, 0.316], [-3.239, -3.74, 0.316], [-4.858, -0.935, 0.316], [-1.619, -0.935, 0.316], [-3.239, -9.35, 2.296], [1.619, -6.545, 2.296], [0.0, -3.74, 2.296], [0.0, -9.35, 2.296], [-1.619, -6.545, 2.296], [-3.239, -3.74, 2.296], [-4.858, -0.935, 2.296], [-1.619, -0.935, 2.296], [-1.619, -8.415, 2.929], [-3.239, -5.61, 2.929], [-4.858, -2.805, 2.929], [1.619, -8.415, 2.929], [0.0, -5.61, 2.929], [-1.619, -2.805, 2.929], [0.0, -11.219, 2.929], [0.0, 0.0, 2.929], [-1.626, -8.398, 5.044], [-3.23, -5.649, 4.94], [-4.873, -2.798, 5.058], [1.691, -8.415, 4.93], [-0.075, -5.663, 4.867], [-1.645, -2.797, 4.883], [-0.008, -11.163, 4.895], [-0.005, 0.028, 4.911], [-3.245, -9.381, 5.677], [1.649, -6.57, 5.7], [-0.092, -3.83, 5.412], [0.046, -9.28, 5.33], [-1.649, -6.526, 5.686], [-3.18, -3.814, 5.534], [-4.868, -0.821, 5.536], [-1.592, -0.925, 5.63], [-4.968, -2.841, 7.296], [0.457, -5.946, 7.587], [-1.464, -2.372, 7.663], [0.555, -11.238, 7.585], [-3.198, -3.616, 7.604], [-3.079, -9.34, 7.679], [-4.704, -0.916, 7.606], [-0.1, -3.823, 7.539], [-1.404, -8.394, 8.035], [-1.577, -6.447, 7.928], [-1.366, -0.996, 9.222], [0.236, -9.406, 8.236], [1.595, -6.447, 9.325], [-3.31, -5.384, 8.616], [-2.991, -11.153, 8.595], [1.934, -8.301, 8.587], [-3.657, -2.038, 9.756], [-0.538, -5.196, 10.254], [-2.802, -4.358, 10.369], [-1.954, -11.102, 10.338], [2.484, -9.09, 10.417], [-5.442, -3.41, 10.712], [0.367, -10.212, 10.768], [-2.641, -1.132, 11.776], [-2.724, -9.857, 11.543], [-4.1, -4.268, 11.721], [-0.312, -1.611, 11.585], [1.984, -7.26, 11.891], [-1.257, -7.834, 12.302], [-3.334, -2.223, 13.042], [0.074, -8.945, 14.265], [-1.573, -3.237, 14.504], [-5.044, -3.962, 14.695], [-3.276, -9.665, 14.575], [-3.487, -0.632, 15.58], [-1.793, -6.344, 15.102], [1.439, -7.043, 15.453], [-0.304, -1.361, 15.745], [-3.649, -8.162, 17.404], [-5.332, -2.504, 17.594], [-2.133, -3.237, 17.714], [-0.453, -8.764, 17.637], [2.598, -11.154, 18.527], [1.055, -5.593, 18.4], [-2.249, -6.272, 18.559], [-3.991, -0.545, 18.795], [-0.754, -7.344, 20.447], [-2.383, -1.757, 20.499], [-5.65, -2.428, 20.824], [-4.101, -8.171, 20.786]]}, "structure_relaxed_in_r2scan": {"lattice_angstrom": [[-6.478, 0.0, 0.0], [3.239, -11.219, 0.0], [2.907, -2.168, 37.724]], "species": ["Sr", "Sr", "Ge", "Ge", "Ge", "Ge", "O", "Sr", "Sr", "Sr", "Sr", "Sr", "O", "O", "O", "O", "O", "O", "O", "O", "Zn", "Zn", "Zn", "Zn", "Zn", "Zn", "Zn", "Zn", "O", "O", "O", "O", "O", "O", "O", "O", "Zn", "Zn", "Zn", "Zn", "Zn", "Zn", "Zn", "Zn", "O", "O", "O", "O", "O", "O", "O", "O", "Zn", "Zn", "Zn", "Zn", "Zn", "Zn", "Zn", "Zn", "O", "O", "O", "O", "O", "O", "O", "O", "Zn", "Zn", "Zn", "Zn", "Zn", "Zn", "Zn", "Zn", "O", "O", "O", "O", "O", "O", "O", "O", "Zn", "Zn", "Zn", "Zn", "Zn", "Zn", "Zn", "Zn", "O", "O", "O", "O", "O", "O", "O", "O", "Zn", "Zn", "Zn", "Zn", "Zn", "Zn", "Zn", "Zn", "O", "O", "O", "O", "O", "O", "O", "O", "Zn", "Zn", "Zn", "Zn", "Zn", "Zn", "Zn", "Zn", "Zn", "Zn", "Zn", "Zn", "O", "O", "O", "O", "Zn", "O", "O", "O", "O", "Zn", "Zn", "Zn", "Sr", "Sr", "O", "O", "O", "O", "Sr", "O", "Ge", "Ge", "Sr", "Sr", "Ge", "Ge", "Ge", "Ge", "Sr", "Sr", "Sr", "Sr", "Ge", "Ge", "Ge", "Ge", "Sr", "Sr", "Sr", "Sr", "Ge", "Ge", "Ge", "Ge", "Sr", "Sr"], "cartesian_positions_angstrom": [[-5.486, -2.732, -16.225], [-3.968, -8.07, -15.889], [-2.348, -3.278, -15.918], [-0.899, -9.252, -15.553], [-2.762, -11.082, -14.832], [-0.818, -4.458, -14.279], [-4.383, -7.238, -13.728], [-3.748, -5.01, -13.228], [-3.233, -0.427, -13.304], [-0.059, -7.18, -12.76], [-3.308, -8.982, -12.594], [-0.068, -2.037, -12.471], [-3.241, -0.004, -10.946], [-3.245, -5.568, -10.854], [3.238, -11.179, -10.873], [-4.874, -2.795, -10.932], [-1.642, -8.408, -10.881], [1.656, -8.468, -10.758], [0.046, -5.719, -10.795], [-1.556, -2.737, -10.742], [-3.21, -3.681, -10.215], [-0.016, -9.364, -10.189], [-4.831, -0.918, -10.156], [-1.668, -6.504, -10.144], [1.701, -6.566, -10.109], [0.017, -3.875, -10.136], [-1.645, -0.861, -10.091], [-3.211, -9.415, -9.9], [-3.235, -3.728, -8.219], [-0.012, -9.355, -8.204], [-4.854, -0.932, -8.2], [-1.623, -6.54, -8.174], [-1.624, -0.906, -8.145], [0.014, -3.751, -8.178], [1.64, -6.554, -8.141], [-3.225, -9.36, -8.016], [-1.615, -2.811, -7.559], [-4.844, -2.814, -7.543], [0.009, -5.619, -7.525], [-3.232, -5.582, -7.525], [-0.014, -11.206, -7.505], [1.585, -8.412, -7.496], [-1.581, -8.384, -7.485], [0.014, -0.048, -7.462], [-1.61, -8.408, -5.525], [-3.234, -5.602, -5.551], [-4.853, -2.806, -5.566], [1.614, -8.415, -5.53], [0.004, -5.608, -5.551], [-1.616, -2.807, -5.574], [-0.002, -11.22, -5.543], [0.004, -0.012, -5.51], [-3.236, -9.347, -4.907], [1.624, -6.538, -4.907], [0.002, -3.736, -4.915], [0.001, -9.353, -4.893], [-1.616, -6.532, -4.903], [-3.233, -3.734, -4.91], [-4.85, -0.949, -4.897], [-1.625, -0.948, -4.904], [-3.239, -9.35, -2.929], [1.619, -6.545, -2.929], [0.0, -3.74, -2.929], [0.0, -9.35, -2.929], [-1.619, -6.545, -2.929], [-3.239, -3.74, -2.929], [-4.858, -0.935, -2.929], [-1.619, -0.935, -2.929], [-1.619, -8.415, -2.296], [-3.239, -5.61, -2.296], [-4.858, -2.805, -2.296], [1.619, -8.415, -2.296], [0.0, -5.61, -2.296], [-1.619, -2.805, -2.296], [0.0, -11.219, -2.296], [0.0, 0.0, -2.296], [-1.619, -8.415, -0.316], [-3.239, -5.61, -0.316], [-4.858, -2.805, -0.316], [1.619, -8.415, -0.316], [0.0, -5.61, -0.316], [-1.619, -2.805, -0.316], [0.0, -11.219, -0.316], [0.0, 0.0, -0.316], [-3.239, -9.35, 0.316], [1.619, -6.545, 0.316], [0.0, -3.74, 0.316], [0.0, -9.35, 0.316], [-1.619, -6.545, 0.316], [-3.239, -3.74, 0.316], [-4.858, -0.935, 0.316], [-1.619, -0.935, 0.316], [-3.239, -9.35, 2.296], [1.619, -6.545, 2.296], [0.0, -3.74, 2.296], [0.0, -9.35, 2.296], [-1.619, -6.545, 2.296], [-3.239, -3.74, 2.296], [-4.858, -0.935, 2.296], [-1.619, -0.935, 2.296], [-1.619, -8.415, 2.929], [-3.239, -5.61, 2.929], [-4.858, -2.805, 2.929], [1.619, -8.415, 2.929], [0.0, -5.61, 2.929], [-1.619, -2.805, 2.929], [0.0, -11.219, 2.929], [0.0, 0.0, 2.929], [-1.612, -8.395, 5.043], [-3.228, -5.644, 4.935], [-4.87, -2.789, 5.062], [1.697, -8.406, 4.93], [-0.078, -5.66, 4.865], [-1.639, -2.792, 4.879], [-0.025, -11.145, 4.883], [-0.012, 0.033, 4.91], [-3.237, -9.368, 5.688], [1.634, -6.551, 5.662], [-0.08, -3.826, 5.415], [0.061, -9.272, 5.38], [-1.648, -6.523, 5.71], [-3.181, -3.804, 5.531], [-4.869, -0.804, 5.558], [-1.62, -0.902, 5.598], [-4.964, -2.832, 7.323], [0.445, -5.929, 7.606], [-1.481, -2.368, 7.637], [0.565, -11.217, 7.612], [-3.189, -3.603, 7.587], [-3.07, -9.326, 7.684], [-4.707, -0.908, 7.605], [-0.108, -3.793, 7.521], [-1.406, -8.393, 8.075], [-1.582, -6.452, 7.878], [-1.457, -0.865, 9.064], [0.242, -9.368, 8.183], [1.56, -6.425, 9.254], [-3.31, -5.385, 8.606], [-2.961, -11.139, 8.63], [1.938, -8.299, 8.62], [-3.619, -2.065, 9.79], [-0.538, -5.193, 10.346], [-2.838, -4.43, 10.338], [-1.899, -11.111, 10.344], [2.521, -9.047, 10.42], [-5.456, -3.391, 10.718], [0.464, -10.282, 10.843], [-2.446, -1.262, 11.726], [-2.71, -9.88, 11.532], [-4.13, -4.307, 11.699], [-0.119, -1.649, 11.968], [1.972, -7.289, 11.996], [-1.261, -7.88, 12.296], [-3.279, -2.247, 13.015], [0.106, -8.995, 14.258], [-1.539, -3.328, 14.49], [-4.994, -3.993, 14.758], [-3.248, -9.677, 14.598], [-3.494, -0.653, 15.569], [-1.777, -6.387, 15.121], [1.449, -7.068, 15.493], [-0.306, -1.373, 15.722], [-3.655, -8.188, 17.449], [-5.339, -2.51, 17.606], [-2.13, -3.242, 17.708], [-0.456, -8.787, 17.66], [2.579, -11.157, 18.511], [1.007, -5.595, 18.433], [-2.28, -6.282, 18.571], [-4.01, -0.561, 18.815], [-0.823, -7.354, 20.49], [-2.421, -1.79, 20.49], [-5.704, -2.444, 20.839], [-4.172, -8.164, 20.828]]}}], "notes_on_the_results": {"why_null": "Values of electron_barrier_eV, hole_barrier_eV, barrier_standard_error_eV, barrier_standard_error_is and rough_electron_barrier_at_the_opposite_face_eV that aren't known to be sound are left out.", "notes": ["in cell 1 one or more of the contact's atoms have at least four O neighbours, as in their oxide, which the mixed layer's thickness can miss; the barrier is that of this reacted interface", "in cell 1 the two interfaces together hold much more O than the semiconductor's formula gives, as the search could add and remove atoms; a real contact with less O to draw on could have another barrier", "in its cell the two crystals have mixed, so the interface isn't abrupt: the barrier there is that of the mixed layer found, and not of the contact's own crystal and face, and the interface energy includes the heat of that reaction, as far as this thin cell and short search let it go", "the search could add or remove atoms at the chemical potentials given, as if from a reservoir, and the interface energy includes what that gained; had the two crystals been their only source, with pure elements left over, the same cells would give 0.35 J/m², or less if those elements reacted in turn"]}, "run_times": ["structure search with the learned potential PET-MAD (184 atoms): 559 s on 16 vCPUs (Intel Xeon).", "structure search with the learned potential PET-MAD (174 atoms): 1,364 s on 16 vCPUs (AMD EPYC).", "r²SCAN relaxation of a contact's cell in our DFT code (174 atoms): 549 s on 16 vCPUs (Intel Xeon).", "r²SCAN single point of a contact's cell in our DFT code (174 atoms): 133 s on 32 vCPUs (AMD EPYC).", "r²SCAN single point of the bulk semiconductor in our DFT code (4 atoms): 3 s on 16 vCPUs (AMD EPYC).", "r²SCAN single points of the bulk references in our DFT code, 6 runs (1 to 4 atoms): 3 to 14 s each on 8 vCPUs (AMD EPYC, Intel Xeon)."]}